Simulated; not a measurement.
{"formula": "AcAs2O6Cl", "space_group": "C2/c", "property": "electric field gradients and quadrupole couplings", "method": {"name": "r²SCAN", "program": "dft", "known_error": "In our tests on 74 crystals, 83 quadrupole couplings of various elements lay typically 10% from the measured ones, and within 25% four times in five, though small ones can be far off."}, "notes": ["The gradients are for atoms at rest. Vzz is the tensor's principal value of largest size. A coupling is the size of eQVzz/h, for the isotope's tabulated quadrupole moment Q (Stone, IAEA, INDC(NDS)-0833, 2021). A site's number counts its element's sites in the structure's order.", "We haven't compared a gradient at Ac with measurement, so the known error doesn't cover it.", "The values leave out spin–orbit coupling.", "The remaining notes are on the crystal's structure and ground state.", "The gap in r²SCAN is typically 20 to 30% too narrow, by our tests."], "structure": {"cell": {"a": 12.834, "b": 11.954, "c": 5.068, "beta": 103.04}, "sites": [["Ac", "4e", 0, 0.1958, 0.25], ["As", "8f", 0.195, 0.4166, 0.6817], ["O", "8f", 0.0848, 0.3473, 0.5569], ["O", "8f", 0.1896, 0.4535, 1.0162], ["O", "8f", 0.1901, 0.1448, 0.3057], ["Cl", "4e", 0, 0.9201, 0.25]], "relaxed_in": "r²SCAN", "starting_structure": "a calculated one from the Alexandria database"}, "values": {"sites": {"Ac": {"Vzz_1e21_V_per_m2": -31.9, "asymmetry": 0.32}, "As": {"Vzz_1e21_V_per_m2": -17.0, "asymmetry": 0.55, "isotope": "75As", "quadrupole_coupling_size_MHz": 128, "highest_NQR_line_MHz": 66.9}, "O1": {"Vzz_1e21_V_per_m2": 14.3, "asymmetry": 0.13, "isotope": "17O", "quadrupole_coupling_size_MHz": 8.87, "highest_NQR_line_MHz": 2.65}, "O2": {"Vzz_1e21_V_per_m2": 15.9, "asymmetry": 0.68, "isotope": "17O", "quadrupole_coupling_size_MHz": 9.83, "highest_NQR_line_MHz": 2.74}, "O3": {"Vzz_1e21_V_per_m2": 14.4, "asymmetry": 0.12, "isotope": "17O", "quadrupole_coupling_size_MHz": 8.93, "highest_NQR_line_MHz": 2.67}, "Cl": {"Vzz_1e21_V_per_m2": -3.16, "asymmetry": 0.32, "Vzz_axis": "at 85° to its shortest bond (to Ac)", "isotope": "35Cl", "quadrupole_coupling_size_MHz": 6.25, "highest_NQR_line_MHz": 3.18}}}, "ground_state": {"method": "r²SCAN", "program": "dft", "energy_above_hull_meV_per_atom": 61, "magnetic_order": "none"}, "notes_on_the_results": {"notes": ["By Löwdin's projections, Cl's p orbital along the axis of Vzz holds 1.85 electrons, and the two across it 1.77 each on average. These counts move charge from anions to cations, so they compare only between sites with like neighbours, and to about 0.03 electron. In our tests an imbalance of under 0.2 electron followed the gradient poorly."]}, "run_times": {"this_property": ["r²SCAN single point with electric field gradients (20 atoms, 112 k-points): 13 s on 16 vCPUs (Intel Xeon).", "r²SCAN single point (20 atoms, 112 k-points): 23 s on 16 vCPUs (Intel Xeon).", "Together these used 9.6 vCPU-minutes."]}}